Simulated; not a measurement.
{"defect": "a regular Si atom, as a place where a carrier may trap itself", "place": "6.1 Å into the amorphous SiO₂ from interface 2, amorphous InGaZnO₄ over amorphous SiO₂", "stack": "amorphous SiO₂ on amorphous InGaZnO₄ (model 2)", "series": ["regular sites of one stack as traps, in a stack of amorphous SiO₂ on amorphous InGaZnO₄ (model 2)"], "model": "The clean cell has 245 atoms and is 11.0 × 11.0 Å in the plane. It repeats 14 Å of amorphous InGaZnO₄ and 13 Å of amorphous SiO₂, with no vacuum. The periodic stack has 14 Å of amorphous InGaZnO₄ and 13 Å of amorphous SiO₂, with two abrupt interfaces and no hydrogen. Both glasses were melted and quenched together, with walls to keep their cations from mixing, on the learned potential NEP89, and then annealed on the learned potential PET-MAD, while a restraint kept the layers from polarising along the normal. This one was chosen from 8 that r²SCAN relaxed, by their energies, gaps, built-in fields and odd coordinations. r²SCAN aged it by keeping whichever of 280 local disturbances lowered it, and relaxed its atoms and its period at a fixed area. It is one model of many possible local structures.", "method": "Plane-wave PAW DFT in our DFT code, with waves that fade out about a cutoff of 510 eV and end at 561, the one k-point (¼, ¼, ¼) and 0.01 eV of Gaussian smearing. The meta-GGA r²SCAN and the screened hybrid HSE06 each relaxed all the atoms, at a fixed lattice. The learned potential PET-MAD, which knows no charge, relaxed 40 starts near this site and proposed 9 forms. Rough neutral single points, and then the relaxed states' orbitals, suggested which charges could be stable with the Fermi level between about -1.1 and 4.2 eV on HSE06's scale below. No charge past ±4 was tried, nor past ±2 in a cell that differs from the clean one only by an O atom or an added H. r²SCAN relaxed the likeliest forms, and some that were built by rule, with the charge +4, +3, +2, +1, 0 or −1. In each charge that it held, it also relaxed any new form among the lowest two that another learned potential found from those forms and 32 or more distortions. That search had two rounds, whose starts and forms are counted together, repeats included. The second had more and other distortions, and handed up to twice as many forms to r²SCAN. HSE06 relaxed the lowest of them and further starts, with the charge 0 or −1. Each charge's lowest state was then solved again, in every functional, with a free spin and a search for lower electronic states. A charge counts only if it stays at the defect. Its periodic images are removed by this study's own solution of Komsa and Pasquarello's model, with a Gaussian charge and a fitted dipole between layers of calculated permittivity, lined up at the far atoms. As a check, HSE06 relaxed each state again in a cell of twice the area, without that search. A layer's band edges are calculated apart, in the same functional on a k-mesh, and lined up by the potential at its inner atoms. They are the bulk material's, and lack a thin layer's confinement, though a monolayer's are those of the lone sheet. A crystal's have r²SCAN's shift from spin–orbit coupling, which nothing else has, and a glass's lie in the tails of its bands. No energy has vibrations or temperature.", "known_errors": "Against 10 measured levels of dangling bonds at Si and SiC under SiO₂, HSE06 was 0.58 eV off on average (28% of the gap). That failed our check, as it did no better between like cases than predicting no change. On Si its +1/0 levels were on average 0.31 eV too low (28%), and its 0/−1 levels 0.13 eV too high (12%). On SiC those of a C adatom over a second-layer C, which may not be the measured centre, were 2.01 eV too high (62%). Against 46 measured levels of main-group defects in bulk crystals, placed in the middle of such stacks' channels, HSE06 gave a value for 43, and was 0.13 eV off on average (7% of the gap). That missed our marks, but beat predicting no change between like cases. Against 24 measured levels of transition metals placed likewise, HSE06 was 0.18 eV off on average (13% of the gap). That passed our check. Against 9 measured levels in insulators, which are less surely assigned, HSE06 gave a value for 7, and was 0.54 eV off on average (8% of the insulator's calculated gap), mostly too low. That missed our marks, but beat predicting no change between like cases. Against 36 measured valence offsets at insulators, HSE06 was 0.73 eV off on average (36% of their size), mostly too low. That missed our marks, but beat predicting no change between like cases. HSE06's isotropic hyperfine couplings were a median of 22% from 9 measured ones. That missed our marks, but beat predicting no change between like cases. This stack's HSE06 barrier for holes from amorphous InGaZnO₄ into amorphous SiO₂, as a mean over its interfaces, is 0.48 eV (30%) under one laboratory's measurement. A 4×4 k-mesh moved r²SCAN's formation energies of seven defects by up to 0.03 eV (about 1%) in a stack on Si that is 12 Å wide, and a Si vacancy's by 0.18 eV (about 5%) in one of 11 Å. The search for forms had one round unless the method says two, and it can miss a lower one, above all in a glass. After one round, a harder search put some charge over 0.1 eV lower in r²SCAN in 18 of 70 random defects, by 0.55 eV on average (19% of those formation energies) and up to 1.3. After two, a third round did so in 8 of 50 others, by 0.47 eV on average (23% of those formation energies) and up to 1.0. A state with fewer than two unpaired electrons had our DFT code's light search for lower electronic states, and its standard one lowered none of 180 such states. In 139 defects, VASP's r²SCAN levels on the same structures differed by 0.02 eV on average (0.8% of the first layer's HSE06 gap).", "notes": ["The clean stack has this site as it stands, so the formation energies are only those of charging or reshaping it.", "None of the other charges that were tried gave HSE06 a deep level in that range. This cell can't show a shallow level.", "The defect may have further levels in its own layer's wider gap, since a charge whose orbital lies in the bands of amorphous InGaZnO₄ can't be kept on it here."], "conventions": "Edges, levels and orbitals count from each functional's own valence edge of amorphous InGaZnO₄, where that layer comes nearest to the defect. A formation energy has the Fermi level there. Atoms keep their numbers in the clean stack. The near atoms' places count from the defect's centre, with z across the layers. Each is at its periodic image nearest that, so a bond may cross the cell's edge. An IAO charge is an atom's charge in our DFT code's intrinsic atomic orbitals.", "the_site_in_the_clean_stack_in_HSE06": {"atoms": [{"atom": "Si167", "bonds_angstrom": ["O 1.620", "O 1.630", "O 1.659", "O 1.665"], "bond_angles_degrees": [97.1, 101.9, 106.8, 107.2, 120.1, 124.8], "iao_charge": 1.82}]}, "band_edges_eV": {"HSE06": {"amorphous InGaZnO₄": {"valence": 0.0, "conduction": 2.62}, "amorphous SiO₂": {"valence": -1.06, "conduction": 6.41}}, "HISS": {"amorphous InGaZnO₄": {"valence": 0.0, "conduction": 3.55}, "amorphous SiO₂": {"valence": -1.22, "conduction": 7.32}}, "TASK": {"amorphous InGaZnO₄": {"valence": 0.0, "conduction": 2.47}, "amorphous SiO₂": {"valence": -1.29, "conduction": 7.21}}, "r²SCAN": {"amorphous InGaZnO₄": {"valence": 0.0, "conduction": 1.51}, "amorphous SiO₂": {"valence": -1.05, "conduction": 5.31}}}, "lowest held charges as the Fermi level rises through the gap of amorphous InGaZnO₄": {"HSE06": ["0"], "HISS": ["0"], "TASK": ["0"], "r²SCAN": ["0"]}, "charge_states": [{"charge": "0", "formation_energy_eV": {"HSE06": 0.0, "HISS": 0.0, "r²SCAN": 0.0}, "in_HSE06": {"net_spin_moment_mu_B": 0, "atoms": [{"atom": "Si167", "bonds_angstrom": {"O213": 1.62, "O132": 1.63, "O203": 1.658, "O229": 1.665}, "bond_angles_degrees": [97.1, 101.9, 106.8, 107.1, 120.1, 124.8], "iao_charge": 1.82, "iao_charge_in_the_clean_stack": 1.82}], "largest_move_of_a_host_atom_angstrom": {"within 5 Å": 0.0, "beyond": 0.0}, "included_correction_for_periodic_images_eV": 0.0, "near_atoms_angstrom": {"Si167": [0.0, 0.0, 0.0], "O213": [0.39, -1.56, -0.16], "O132": [-1.59, 0.06, 0.36], "O203": [0.58, 0.78, -1.34], "O229": [0.53, 0.99, 1.23], "Si172": [1.57, 2.06, -1.03], "Si155": [-2.04, 1.02, 1.62], "Si147": [0.1, 2.6, 1.19], "Si152": [1.55, -2.45, -0.89], "O91": [2.67, 1.52, 0.03], "O200": [0.63, 3.14, -0.25], "O242": [-1.51, 2.54, 1.3], "O196": [-0.49, -1.6, 2.77], "O130": [2.83, -1.47, -0.82], "O93": [-1.44, 0.73, 3.11], "Si175": [-0.43, -0.35, 3.79], "O95": [1.24, -2.82, -2.44]}}, "change of HSE06's formation energy in a cell of twice the area, eV": 0.0}], "charges_tried_and_not_held": {"HSE06": {"−1": "an electron lay in the stack's own empty states, wholly or in part"}, "r²SCAN": {"+4": "a hole lay in the stack's own filled states, wholly or in part", "+3": "a hole lay in the stack's own filled states, wholly or in part", "−1": "an electron lay in the stack's own empty states, wholly or in part"}}, "run_times": ["r²SCAN relaxation in our DFT code, 18 runs (245 atoms): 64 to 1,724 s each on 16 vCPUs (AMD EPYC, AMD EPYC 9755, Intel Xeon, Intel Xeon 6975P-C, Intel Xeon Platinum 8124M).", "search of the defect's forms with the learned potential PET-MAD, 2 runs (245 atoms): 172 to 315 s each on 16 vCPUs (AMD EPYC).", "r²SCAN single point with a search for lower states in our DFT code, 4 runs (245 atoms): 119 to 831 s each on 16 vCPUs (AMD EPYC, Intel Xeon).", "r²SCAN rough single points on the proposed forms in our DFT code, 2 runs (245 atoms): 39 to 100 s each on 16 vCPUs (AMD EPYC, Intel Xeon 6975P-C).", "relaxations with a learned potential, and not DFT, 4 runs (245 atoms): 8 to 16 s each on one shared H100.", "HSE06 relaxation in our DFT code, 2 runs (245 atoms): 296 to 499 s each on 16 vCPUs (AMD EPYC).", "HSE06 single point with a search for lower states in our DFT code (245 atoms): 36 s on one H200.", "HSE06 relaxation in our DFT code (245 atoms): 1,542 s on 32 vCPUs (AMD EPYC).", "HSE06 single point with a search for lower states in our DFT code (245 atoms): 649 s on 32 vCPUs (AMD EPYC).", "HISS single point with a search for lower states in our DFT code (245 atoms): 861 s on 32 vCPUs (AMD EPYC).", "HISS single point with a search for lower states in our DFT code (245 atoms): 61 s on one H200.", "TASK single point with a search for lower states in our DFT code, 2 runs (245 atoms): 170 to 216 s each on 16 vCPUs (AMD EPYC, Intel Xeon 6975P-C).", "HSE06 relaxation in our DFT code (490 atoms): 28 s on one H200.", "HSE06 relaxation in our DFT code (490 atoms): 45 s on one H100."]}